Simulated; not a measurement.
{"formula": "GeO2", "space_group": "Pna2_1", "property": "elastic stiffness", "method": {"name": "r²SCAN, from the stresses under strains of about 1% with the atoms relaxed, at 0 K", "program": "dft", "known_error": "In our tests of r²SCAN on semiconductors and insulators without moments, the bulk modulus was typically 6% from the measured one (167 crystals), and the shear modulus 4%, mostly too high (57)."}, "notes": ["The constants are the independent ones, in Voigt's notation, with x along a and y in the plane of a and b.", "The first three moduli are a polycrystal's, as Hill's means of Reuss's and Voigt's bounds, and they give the sound speeds and the Debye temperature. The hydrostatic bulk modulus is a single crystal's, in the limit of zero pressure. The minimum conductivity is Cahill's estimate of what vibrations alone would carry in the same solid fully disordered, at high temperature, and isn't the crystal's.", "An elastically stable crystal can still have unstable vibrations.", "The remaining notes are on the crystal's structure and ground state.", "The gap in r²SCAN is typically 20 to 30% too narrow, by our tests."], "structure": {"cell": {"a": 5.147, "b": 7.116, "c": 5.051}, "sites": [["Ge", "4a", 0.0668, 0.1247, 0], ["O", "4a", 0.0287, 0.08, 0.3379], ["O", "4a", 0.1111, 0.674, 0.4196]], "relaxed_in": "r²SCAN", "starting_structure": "a calculated one from the Alexandria database"}, "values": {"bulk_modulus_GPa": 21.1, "shear_modulus_GPa": 21.5, "young_modulus_GPa": 48.1, "poisson_ratio": 0.12, "elastically_stable": true, "elastic_constants_GPa": {"C11": 45.5, "C12": 12.4, "C13": 5.3, "C22": 39.1, "C23": 8.6, "C33": 52.8, "C44": 40.0, "C55": 13.2, "C66": 25.7}, "density_g_per_cm3": 3.76, "hydrostatic_bulk_modulus_GPa": 21.1, "bulk_modulus_bounds_GPa": [21.1, 21.1], "shear_modulus_bounds_GPa": [19.8, 23.2], "universal_anisotropy_index": 0.86, "bulk_over_shear_modulus": 0.98, "young_moduli_along_x_y_z_GPa": [41.4, 34.7, 50.7], "linear_compressibilities_along_x_y_z_per_TPa": [15.5, 17.5, 14.5], "longitudinal_sound_speed_km_per_s": 3.64, "transverse_sound_speed_km_per_s": 2.39, "mean_sound_speed_km_per_s": 2.62, "debye_temperature_K": 313, "minimum_lattice_thermal_conductivity_W_per_m_K": 0.76}, "measured": ["Measured on GeO2 (amorphous): Debye temperature 307 K (from elastic constants, sound velocities).", "Measured on GeO2 (tetragonal, P42/mnm): Debye temperature 870 K.", "Measured on GeO2 (amorphous): Poisson's ratio 0.214 (glass).", "Measured on GeO2 (amorphous, vitreous): Poisson's ratio 0.19 (77 K).", "Measured on GeO2 (amorphous): Poisson's ratio 0.21.", "Measured on GeO2 (amorphous, vitreous): Young's modulus 43.3 GPa (298 K).", "Measured on GeO2 (amorphous): Young's modulus 43.1 GPa.", "Measured on GeO2 (amorphous): bulk modulus 23.9 GPa.", "Measured on GeO2 (rutile, P42/mnm): bulk modulus 258 GPa (K' fixed at 7).", "Measured on GeO2 (phase not stated): density 4.228 g/cm³ (given as specific gravity).", "Measured on GeO2 (phase not stated): density 4.25 g/cm³.", "Measured on GeO2 (argutite, P42/mnm): density 6.28 g/cm³ (from X-ray cell).", "Measured on GeO2 (amorphous): longitudinal speed of sound 3.61 km/s (290 K).", "Measured on GeO2 (rutile, P42/mnm): longitudinal speed of sound 8.56 km/s (298 K).", "Measured on GeO2 (amorphous, vitreous): shear modulus 18.1 GPa (298 K).", "Measured on GeO2 (tetragonal, P42/mnm): shear modulus 150 GPa.", "Measured on GeO2 (rutile, P42/mnm): transverse speed of sound 4.9 km/s (298 K).", "Measured on GeO2 (rutile, P42/mnm): transverse speed of sound 4.902 km/s (293 K, Hill average of single-crystal elastic constants, ultrasonic pulse)."], "ground_state": {"method": "r²SCAN", "program": "dft", "energy_above_hull_meV_per_atom": 73, "magnetic_order": "none"}, "notes_on_the_results": {"notes": ["The remaining notes are on the crystal's structure and ground state.", "The crystal lies 73 meV per atom above another structure of this formula, one from the Materials Project in space group P4_2/mnm."]}, "run_times": {"this_property": ["r²SCAN relaxation in a fixed cell for the elastic constants, 6 runs (12 atoms, 96 k-points): from 10 s to 16 s (both of those: 5 steps) on 16 vCPUs (AMD EPYC), summing to 79 s.", "r²SCAN relaxation in a fixed cell for the elastic constants (12 atoms, 96 k-points, 1 step): 11 s on 4 vCPUs (AMD EPYC).", "Together these used 22 vCPU-minutes."]}}